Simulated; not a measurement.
{"formula": "NaCuO2", "space_group": "C2/m", "property": "dielectric response", "method": {"name": "r²SCAN perturbation theory, at 0 K", "program": "dft", "known_error": "In our tests against measurements, in r²SCAN, electronic permittivities over 5, in transition metals' compounds, were typically 16% too high (12 crystals), and static ones under 20 in those compounds were 13% off (10, mostly measured at room temperature)."}, "notes": ["In our tests on crystals that have gaps under 1.5 eV and no Pb or Bi, the electronic permittivity was up to 40% off.", "Our six compounds of Cu had electronic permittivities 15 to 38% too high.", "The indices and the reflectance, at normal incidence, hold well below the gap and above the vibrations, and the polarisability is by Clausius and Mossotti's relation. A single permittivity is a mean over directions, and the single index and the reflectance follow from the mean electronic permittivity. The principal indices are listed lowest first, and the birefringence is their spread.", "Tensors have x along a and y in the plane of a and b, and a Born tensor is that of the atom at its site's listed position, with a row for each direction of the field.", "The listed frequencies are harmonic, at Γ and transverse, with each degenerate set given once. Stability away from Γ wasn't calculated.", "The remaining notes are on the crystal's structure and ground state.", "In our tests on oxides and fluorides of Cu or Ag that is beyond divalent, the gap in r²SCAN was typically 45 to 65% narrower than HSE06's, which may itself be too wide."], "caution": "Some of these results are doubtful; see the notes after them.", "values": {"static_permittivity": 8.02, "electronic_permittivity": 5.02, "ionic_permittivity": 3.0, "refractive_index": 2.24, "principal_refractive_indices": [1.676, 2.0, 2.873], "birefringence": 1.198, "reflectance_below_the_gap": 0.147, "electronic_polarisability_Å3_per_formula_unit": 6.22, "static_permittivity_tensor": [[4.79, 0, 0.2], [0, 13.0, 0], [0.2, 0, 6.29]], "electronic_permittivity_tensor": [[2.84, 0, 0.19], [0, 8.26, 0], [0.19, 0, 3.97]], "born_charges_e": [{"site": "Na", "mean": 1.18, "tensor": [[1.06, 0, 0.1], [0, 0.97, 0], [0.11, 0, 1.51]]}, {"site": "Cu", "mean": 1.97, "tensor": [[0.88, 0, 0.02], [0, 4.36, 0], [0.2, 0, 0.68]]}, {"site": "O", "mean": -1.58, "tensor": [[-0.97, 0, -0.06], [0, -2.66, 0], [-0.15, 0, -1.1]]}], "infrared_active_frequencies_cm-1": [161, 197, 262, 330, 603, 675], "permittivity_that_each_adds": [0.39, 0.18, 0.62, 0.51, 1.19, 0.12], "other_optical_frequencies_cm-1": [167, 509, 635], "highest_polar_longitudinal_frequency_cm-1": 723}, "structure": {"cell": {"a": 6.387, "b": 2.729, "c": 6.167, "beta": 122.13}, "sites": [["Na", "2a", 0, 0, 0], ["Cu", "2d", 0, 0.5, 0.5], ["O", "4i", 0.1589, 0, 0.727]], "relaxed_in": "r²SCAN", "starting_structure": "a measured one from the Crystallography Open Database"}, "ground_state": {"method": "r²SCAN", "program": "dft", "energy_above_hull_meV_per_atom": 0, "magnetic_order": "none"}, "notes_on_the_results": {"notes": ["The k-mesh may be coarse for the vibrations. It wasn't refined further, since a small error in their forces would change the static permittivity by under 4%.", "The least direct gap is only 1.30 eV in r²SCAN, whose gaps are usually too narrow, so the electronic permittivity and the figures that grow with it may be too large. In our tests r²SCAN's ε∞ was 7% above measurement in GaAs, but 29% in Cu₂O, whose band edge has d states.", "Of the 3.00 that the ions add to the mean permittivity, 1.19 comes from the vibration at 603 cm⁻¹ (kinetic energy 69% O and 31% Cu), 0.62 from that at 262 cm⁻¹ (78% Na and 14% Cu) and 0.51 from that at 330 cm⁻¹ (71% O and 19% Cu). The lowest vibration that adds 0.1 or more is at 161 cm⁻¹ (80% Na and 15% Cu), and adds 0.39. The polar vibrations' mean frequency, weighted by what each adds and taken over inverse squares, is 285 cm⁻¹.", "The lowest optical vibration's kinetic energy is 80% Na and 15% Cu, and the highest one's 67% O and 33% Cu.", "The structure's symmetry forbids piezoelectricity."]}, "run_times": {"this_property": ["r²SCAN DFPT Γ-point phonons, permittivity and Born charges with their ground state (4 atoms, 480 k-points, further k-points of its own for the field's response): 14 s on 16 vCPUs (AMD EPYC)."]}}